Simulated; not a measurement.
{"material": "amorphous Si₆₈Al₁₉Zr₁₃ oxide", "family": "optical oxide films and glasses", "design": {"base": "Si", "second": "Al", "second_percent": 19, "third": "Zr", "third_percent": 13, "fourth": null, "fourth_percent": 0}, "nominal_atomic_percent": {"Al": 6.54, "O": 65.58, "Si": 23.41, "Zr": 4.48}, "method": "One cell of this glass, which learned potentials quenched from the melt and DFT then relaxed. One cell's values scatter about the glass's. Springs kept the hot anions from pairing. So fast a quench leaves more disorder than a real glass has, and the composition may really crystallise or unmix. VASP then calculated the cells in r²SCAN+rVV10 at one k-point, without spin. A cell counts as relaxed if no force is over 0.15 eV/Å. A learned potential proposes how the ions follow a strain or a field, and directions in which it slides are pinned. That can leave one cell's modulus a fifth too high. The moduli are Voigt's averages, an upper bound. Neighbours are counted within 1.32 times the cation's usual distance to its three nearest anions, and their means are over the cations. The mean bond length averages each kind of bond's median. The formation energy is from the elements' crystals and molecules, whose runs had their own cutoff and k-meshes, with no correction. The electrons' responses are plain r²SCAN's. The spectrum is of independent electrons on a finer mesh, with the empty bands raised by HSE06's shift. Tauc's line is fitted where α is 30,000 to 200,000 per cm, and no gap is given where it ends well below the cells' lowest transitions. The index is at 633 nm, from ε∞ in a finite field, with that spectrum's dispersion.", "check_against_measurements": {"summary": "Against measurements on dense films and bulk glasses of oxides and oxynitrides, this method's mean error, and its root-mean-square error in a change, were: density 1% low and 5% (45 cases); Young's modulus 18% low and 21% (29 cases); index 1% high and 3% (34 cases); dielectric constant κ 3% low and 37% (76 cases); Tauc gap 13% low and 23% (31 cases, and 1 with no value). Over amorphous materials of all sorts, they were 1% high and 2% for 50 bond lengths, and 1% high and 13% for 53 coordination numbers. No formation energy or thermal conductivity was compared.", "properties": {"density": {"bar": "met", "least_change_taken_as_resolved": "12%"}, "Young's modulus": {"bar": "missed, with an error in a change of 21% (23% among films), against a bar of 11% and 64% for predicting no change", "least_change_taken_as_resolved": "26%"}, "refractive index": {"bar": "missed, with an error in a change of 4.1% among films, against a bar of 3.5% and 19% for predicting no change", "least_change_taken_as_resolved": "7%"}, "dielectric constant κ": {"bar": "missed, with an error in a change of 37% (45% among films), against a bar of 15% and 90% for predicting no change", "least_change_taken_as_resolved": "57%"}, "Tauc gap": {"bar": "missed, with an error in a change of 23%, against a bar of 9% and 39% for predicting no change", "least_change_taken_as_resolved": "26%"}, "mean bond length": {"bar": "missed, with an error in a change of 2.7% among films, against a bar of 2% and 22% for predicting no change", "least_change_taken_as_resolved": "4%"}, "mean coordination number": {"bar": "missed, with an error in a change of 13% (15% among films), against a bar of 10% and 69% for predicting no change", "least_change_taken_as_resolved": "17%"}}}, "atoms_in_the_cell": {"Al": 6, "O": 67, "Si": 24, "Zr": 5}, "density_g_per_cm3": 2.586, "youngs_modulus_gpa": 71.126, "mean_coordination": 4.171, "mean_bond_length_angstrom": 1.713, "formation_energy_ev_per_atom": -3.072, "static_dielectric_constant": 5.334, "refractive_index": 1.554, "tauc_gap_ev": 6.01, "bulk_modulus_gpa": 44.446, "shear_modulus_gpa": 28.836, "electronic_dielectric_constant": 2.378, "hse06_gap_between_levels_at_gamma_ev": 5.16, "failures": [], "structure_from_the_learned_potential": {"cubic_cell_side_angstrom": 11.519, "positions_angstrom": {"Al": [[6.547, 11.239, 0.459], [8.434, 10.191, 8.742], [8.323, 10.109, 2.982], [1.24, 11.376, 5.627], [5.312, 11.039, 2.866], [8.597, 3.164, 4.114]], "O": [[2.301, 3.689, 4.13], [11.173, 5.553, 10.986], [6.717, 1.213, 11.162], [11.334, 7.931, 3.916], [8.897, 6.84, 3.777], [10.042, 4.348, 1.535], [6.573, 9.868, 10.976], [2.664, 8.346, 7.915], [9.218, 10.92, 0.575], [8.346, 0.268, 9.377], [4.856, 0.124, 1.193], [9.277, 1.961, 0.768], [2.391, 11.39, 0.529], [9.94, 10.772, 5.467], [11.449, 0.851, 1.591], [2.639, 0.478, 4.629], [5.524, 4.157, 10.502], [7.437, 2.799, 9.216], [8.334, 7.915, 11.443], [7.977, 4.143, 11.455], [5.843, 0.772, 8.674], [7.66, 6.418, 6.218], [3.196, 6.781, 9.944], [2.908, 1.869, 1.882], [6.913, 10.73, 2.158], [10.6, 6.914, 1.594], [1.04, 0.497, 7.17], [7.186, 5.479, 9.147], [0.697, 7.498, 9.555], [3.959, 1.867, 10.875], [8.939, 4.551, 4.976], [1.126, 9.675, 5.476], [0.987, 4.972, 8.81], [5.002, 7.263, 3.883], [3.203, 4.155, 0.229], [1.045, 0.018, 9.812], [9.283, 1.824, 4.887], [4.197, 8.816, 5.819], [9.271, 8.456, 6.701], [2.477, 7.949, 3.991], [1.011, 5.082, 1.762], [0.169, 0.69, 4.356], [2.314, 4.075, 6.786], [6.661, 5.34, 4.038], [3.519, 4.028, 9.121], [4.069, 2.511, 5.672], [5.816, 7.346, 10.746], [1.231, 9.997, 2.916], [7.512, 8.509, 9.003], [4.839, 9.833, 8.173], [3.283, 0.427, 8.568], [9.451, 8.969, 2.324], [10.127, 6.183, 8.63], [4.644, 0.111, 6.364], [7.95, 3.198, 2.543], [7.888, 10.527, 7.117], [1.534, 2.416, 8.825], [5.037, 7.221, 7.81], [0.35, 9.76, 0.213], [5.174, 0.871, 3.906], [4.337, 9.733, 3.337], [9.41, 0.125, 2.981], [7.865, 9.633, 4.569], [4.268, 5.094, 5.291], [9.809, 9.52, 9.619], [4.346, 5.009, 2.691], [2.482, 9.334, 10.315]], "Si": [[2.247, 7.982, 9.443], [4.006, 8.465, 4.257], [1.717, 0.816, 8.568], [7.118, 1.233, 9.591], [1.138, 8.855, 4.107], [4.197, 8.554, 7.395], [4.152, 1.0, 5.127], [7.042, 8.38, 10.614], [8.75, 3.439, 1.168], [9.877, 0.615, 1.371], [8.682, 9.788, 5.96], [10.059, 7.613, 2.977], [4.696, 11.434, 7.964], [1.519, 10.466, 10.931], [10.068, 0.511, 4.498], [7.157, 4.132, 10.059], [11.49, 6.039, 9.47], [3.208, 3.862, 5.449], [3.591, 0.998, 0.66], [8.033, 5.861, 4.765], [11.131, 5.452, 1.073], [2.045, 3.868, 8.355], [5.073, 5.661, 3.979], [4.023, 3.471, 10.595]], "Zr": [[5.005, 6.17, 9.458], [2.68, 4.108, 2.176], [9.973, 9.132, 11.475], [8.502, 7.028, 7.883], [1.486, 0.36, 2.671]]}}, "structure_relaxed_by_dft": {"cubic_cell_side_angstrom": 11.493, "positions_angstrom": {"Al": [[6.534, 11.237, 0.464], [8.415, 10.15, 8.722], [8.309, 10.099, 2.971], [1.235, 11.345, 5.618], [5.308, 11.026, 2.861], [8.571, 3.157, 4.119]], "O": [[2.295, 3.672, 4.104], [11.13, 5.548, 10.959], [6.716, 1.237, 11.141], [11.323, 7.902, 3.91], [8.871, 6.844, 3.777], [10.02, 4.34, 1.545], [6.5, 9.869, 10.955], [2.662, 8.324, 7.886], [9.197, 10.882, 0.57], [8.343, 0.253, 9.367], [4.854, 0.142, 1.196], [9.267, 1.957, 0.757], [2.4, 11.353, 0.533], [9.912, 10.735, 5.453], [11.439, 0.849, 1.578], [2.632, 0.482, 4.63], [5.524, 4.12, 10.466], [7.449, 2.794, 9.175], [8.271, 7.923, 11.447], [7.962, 4.135, 11.433], [5.831, 0.776, 8.666], [7.619, 6.383, 6.212], [3.172, 6.762, 9.92], [2.904, 1.874, 1.872], [6.905, 10.725, 2.152], [10.566, 6.909, 1.584], [1.021, 0.485, 7.161], [7.177, 5.479, 9.136], [0.679, 7.493, 9.529], [3.94, 1.851, 10.829], [8.958, 4.55, 4.954], [1.141, 9.646, 5.468], [0.983, 4.97, 8.794], [5.02, 7.247, 3.845], [3.194, 4.148, 0.206], [1.035, 0.035, 9.815], [9.247, 1.816, 4.894], [4.214, 8.778, 5.801], [9.22, 8.435, 6.701], [2.489, 7.912, 3.981], [1.014, 5.086, 1.754], [0.169, 0.684, 4.348], [2.304, 4.093, 6.759], [6.663, 5.301, 4.023], [3.519, 4.027, 9.083], [4.061, 2.515, 5.675], [5.77, 7.33, 10.732], [1.242, 9.969, 2.907], [7.466, 8.505, 8.994], [4.838, 9.803, 8.164], [3.271, 0.413, 8.552], [9.449, 8.967, 2.331], [10.085, 6.16, 8.605], [4.641, 0.11, 6.352], [7.929, 3.171, 2.546], [7.853, 10.514, 7.106], [1.541, 2.416, 8.801], [5.046, 7.191, 7.798], [0.348, 9.741, 0.241], [5.162, 0.887, 3.892], [4.332, 9.724, 3.336], [9.396, 0.134, 2.971], [7.83, 9.62, 4.552], [4.26, 5.095, 5.259], [9.779, 9.462, 9.607], [4.366, 4.976, 2.658], [2.472, 9.317, 10.29]], "Si": [[2.232, 7.968, 9.414], [4.016, 8.438, 4.237], [1.706, 0.813, 8.555], [7.12, 1.23, 9.568], [1.152, 8.826, 4.097], [4.204, 8.524, 7.378], [4.145, 1.005, 5.121], [6.983, 8.382, 10.602], [8.733, 3.428, 1.171], [9.866, 0.607, 1.357], [8.643, 9.765, 5.948], [10.041, 7.603, 2.978], [4.69, 11.404, 7.952], [1.511, 10.445, 10.922], [10.042, 0.509, 4.496], [7.157, 4.12, 10.031], [11.451, 6.03, 9.444], [3.199, 3.864, 5.425], [3.586, 0.998, 0.654], [8.024, 5.846, 4.756], [11.103, 5.445, 1.071], [2.037, 3.871, 8.325], [5.079, 5.643, 3.948], [4.017, 3.454, 10.552]], "Zr": [[4.974, 6.142, 9.445], [2.681, 4.099, 2.16], [9.955, 9.074, 11.467], [8.446, 7.003, 7.883], [1.495, 0.361, 2.676]]}}, "run_times": ["melt and quench on the learned potential PET-MAD-S 1.6 (with VASP's single points, to correct its pressure), 6 runs (96 to 102 atoms): 2,820 to 7,006 s each on 4 vCPUs (AMD EPYC, Intel Xeon).", "r²SCAN+rVV10 relaxation in VASP, 6 runs (96 to 102 atoms): 226 to 491 s each on 16 vCPUs (AMD EPYC, Intel Xeon).", "r²SCAN response to a field in VASP, 4 runs (96 to 102 atoms): 894 to 1,378 s each on 16 vCPUs (Intel Xeon).", "r²SCAN response to a field in VASP (again, by damped steps, as the Born charges had missed their sum rule), 2 runs (99 to 102 atoms): 1,984 to 2,295 s each on 16 vCPUs (AMD EPYC).", "r²SCAN+rVV10 force constants in VASP, 4 runs (96 to 102 atoms): 463 to 914 s each on 16 vCPUs (AMD EPYC, Intel Xeon).", "r²SCAN+rVV10 elastic constants in VASP, 6 runs (96 to 102 atoms): 590 to 1,247 s each on 16 vCPUs (AMD EPYC, Intel Xeon).", "HSE06 levels in VASP, 4 runs (96 to 102 atoms): 121 to 173 s each on 16 vCPUs (AMD EPYC, Intel Xeon).", "r²SCAN optical spectrum in VASP, 4 runs (96 to 102 atoms): 507 to 1,049 s each on 16 vCPUs (AMD EPYC)."]}